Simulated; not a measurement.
{"formula": "Ag2TeSe4", "space_group": "Pbam", "property": "electric field gradients and quadrupole couplings", "method": {"name": "r²SCAN+rVV10", "program": "dft", "known_error": "In our tests on 74 crystals, 83 quadrupole couplings of various elements lay typically 10% from the measured ones, and within 25% four times in five, though small ones can be far off."}, "notes": ["The gradients are for atoms at rest. Vzz is the tensor's principal value of largest size. A site's number counts its element's sites in the structure's order.", "Spin–orbit coupling is left out, which can move the gradients at and beside Te. In our tests it moved some heavy elements' by next to nothing, and Bi's in Bi₂Se₃ by over half."], "caution": "Some of these results are doubtful; see the notes after them.", "structure": {"cell": {"a": 5.932, "b": 14.617, "c": 3.969}, "sites": [["Ag", "4g", 0.0611, 0.2723, 0], ["Te", "2b", 0, 0, 0.5], ["Se", "4g", 0.1432, 0.5531, 0], ["Se", "4h", 0.1504, 0.8239, 0.5]], "relaxed_in": "r²SCAN+rVV10", "starting_structure": "a calculated one from the Alexandria database"}, "values": {"sites": {"Ag": {"Vzz_1e21_V_per_m2": 7.11, "asymmetry": 0.24, "Vzz_axis": "at 77° to its shortest bond (to Se)"}, "Te": {"Vzz_1e21_V_per_m2": -26.6, "asymmetry": 0.12}, "Se1": {"Vzz_1e21_V_per_m2": 36.1, "asymmetry": 0.14}, "Se2": {"Vzz_1e21_V_per_m2": -14.5, "asymmetry": 0.63}}}, "ground_state": {"method": "r²SCAN+rVV10", "program": "dft", "energy_above_hull_meV_per_atom": 89, "magnetic_order": "none"}, "notes_on_the_results": {"notes": ["By Löwdin's projections, Ag's d orbitals hold 9.83 electrons, and dxy + dx²−y² − (dxz + dyz)/2 − dz² is −0.04, with z along the axis of Vzz. These counts move charge from anions to cations, so they compare only between sites with like neighbours, and to about 0.03 electron. A positive imbalance makes Vzz more positive, but uneven p orbitals, which aren't counted, often outweigh it.", "At Te, Se1 and Se2, a coarser mesh of k-points may change the gradient by up to a quarter, or by 0.04 × 10²¹ V/m² where it is small."]}, "run_times": {"this_property": ["r²SCAN+rVV10 single point with electric field gradients, 2 runs (14 atoms): 26 s (294 k-points) and 47 s (576 k-points) on 16 vCPUs (Intel Xeon).", "r²SCAN+rVV10 single point (14 atoms, 294 k-points): 26 s on 16 vCPUs (Intel Xeon).", "Together these used 26 vCPU-minutes."]}}